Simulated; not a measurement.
{"formula": "YBiSe3", "space_group": "P2_1/m", "property": "refractive index and optical absorption", "method": {"name": "r²SCAN+rVV10 by independent particles, moved to HSE06's gap, without excitons, local fields, phonons or spin–orbit coupling", "program": "dft", "known_error": "In our test on PbTe, whose gap spin–orbit coupling nearly closes, this method falsely made it a solar cell of 28% efficiency."}, "notes": ["If p, d or f levels of Bi form a band edge, spin–orbit coupling mixes them, which can shrink the spread between polarisations.", "The onsets share the error of HSE06's gap. In our tests on 56 compounds of Tl, Pb or Bi, HSE06 without spin–orbit coupling missed the measured gap by 0.5 eV on average, and was usually too wide.", "Coordinates of k are in the reciprocal axes of the conventional cell.", "The remaining notes are on the crystal's structure and ground state.", "Without spin–orbit coupling, the gap in r²SCAN+rVV10 of a compound of Pb, Bi or Po can be far wider than the real one, as it is in PbTe and Bi₂Te₃.", "With spin–orbit coupling a gap in r²SCAN+rVV10 is usually too narrow, so it needn't be nearer the real one than the gap without."], "caution": "Some of these results are doubtful; see the notes after them.", "structure": {"cell": {"a": 7.117, "b": 4.118, "c": 10.389, "beta": 100.81}, "sites": [["Y", "2e", 0.235, 0.25, 0.4784], ["Bi", "2e", 0.3505, 0.25, 0.8555], ["Se", "2e", 0.5559, 0.25, 0.3531], ["Se", "2e", 0.748, 0.25, -0.0154], ["Se", "2e", 0.9761, 0.25, 0.6638]], "relaxed_in": "r²SCAN+rVV10", "starting_structure": "a calculated one from the Alexandria database"}, "values": {"refractive_index_at_long_wavelengths": 3.03, "electronic_permittivity": 9.17, "refractive_index_at_589_nm": 3.63, "refractive_index_at_589_nm_by_polarisation": {"at 27° from a": 3.38, "along b": 3.7, "at 38° from c": 3.81}, "birefringence_at_long_wavelengths": 0.231, "birefringence_at_589_nm": 0.422, "abbe_number": null, "onset_of_direct_absorption_at_1_per_μm_eV": 2.02, "onset_above_band_gap_eV": 0.1, "onset_of_direct_absorption_at_10_per_μm_eV": 2.46, "direct_absorption_at_589_nm_per_μm": 1.2, "efficiency_of_an_ideal_solar_cell_0.5_μm_thick_by_direct_absorption_percent": 20.5}, "ground_state": {"method": "r²SCAN+rVV10", "program": "dft", "energy_above_hull_meV_per_atom": 36, "magnetic_order": "none"}, "notes_on_the_results": {"notes": ["Spin–orbit coupling takes much of HSE06's gap, so this spectrum, which lacks it, may be far from the real one.", "Every transition is moved up by 0.25 eV, which makes the least direct gap 1.96 eV, as in HSE06. The band gap in HSE06 is 1.92 eV, and without phonons nothing is absorbed between the two.", "The transition across r²SCAN+rVV10's least direct gap, at the zone-boundary point k = (0, 0, 0.5), is allowed: its Kane energy 2|p|²/m is 1.51 eV, as a mean over polarisations.", "Some polarisation reaches 1 per μm at 1.96 eV, and at 2.22 eV all of them do, a spread of 0.26 eV. The first polarisation lies at 5° from c and the last along b, 90° apart.", "Up to 9 eV, the mean ε₂, smoothed, has peaks of 16 at 3.4 eV and 17 at 4.1 eV.", "Light of 589 nm lies above the direct gap, so the index there is the real part of a complex one, which we haven't tested and which can change fast with the wavelength. The mean index rises by 0.5643 from 656 to 486 nm, for an Abbe number of 4.7, which doesn't count, since the crystal absorbs at or near those wavelengths.", "Sunlight (AM1.5G) offers 16.5 mA/cm² above the band gap of 1.92 eV, of which a film 500 nm thick on a mirror, with no reflection at its front, absorbs 13.8. With only the radiative loss of a perfect absorber with that gap, a film's efficiency would be 20.5%.", "Spin–orbit coupling, which is left out, narrows the least direct gap by 0.68 eV, and may move the onsets by as much. The absorption at 589 nm could then be much stronger. A solar cell's efficiency could be far from this one."]}, "run_times": {"this_property": ["HSE06 single point with band energies (10 atoms, 36 k-points, bands at 6 k-points): 33 s on 16 vCPUs (AMD EPYC).", "r²SCAN+rVV10 single point with independent-particle optics, 2 runs (10 atoms, 60 k-points): 26 s (1 k-point for the optics, 30 empty bands) and 10 min (63 empty bands) on 4 vCPUs (AMD EPYC).", "Together these used 50 vCPU-minutes."]}}